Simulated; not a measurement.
{"formula": "Sr2CaIn2As4", "space_group": "C2/m", "property": "effective masses", "method": {"name": "r²SCAN+rVV10 without spin–orbit coupling or phonons, as the bare bands' conductivity masses, averaged over each edge's carriers at 300 K", "program": "The DFT code and BoltzTraP2 26.3.1", "known_error": "In our tests against HSE06 with spin–orbit coupling, r²SCAN's mean masses were 8% off for the electrons of 12 semiconductors and 13% off for the holes of nine, which were mostly too light."}, "notes": ["A carrier's mass is the harmonic mean over directions.", "The distance to the next band is the least at one k-point, among the states within 0.1 eV of the edge.", "Coordinates of k are in the reciprocal axes of the conventional cell."], "caution": "The crystal's structure or ground state is in some doubt; see the notes after the results.", "values": {"electron_mass_mₑ": 0.28, "electron_masses_by_direction_mₑ": {"along b": 0.13, "at 15° from the normal to the ab plane": 0.36, "at 15° from a": 2.7}, "electron_density_of_states_mass_mₑ": 0.53, "effective_density_of_conduction_states_at_300_K_per_cm3": 9.8e+18, "conduction_bottom_at": "zone-boundary point k = (1, 0, −0.5)", "distance_to_the_next_conduction_band_eV": 0.73, "hole_mass_mₑ": 0.58, "hole_masses_by_direction_mₑ": {"at 4° from c": 0.29, "at 4° from the normal to the bc plane": 0.81, "along b": 1.9}, "hole_density_of_states_mass_mₑ": 1.1, "effective_density_of_valence_states_at_300_K_per_cm3": 2.8e+19, "valence_top_at": "near k = (1, 0.1, 0)", "distance_to_the_next_valence_band_eV": 0.66}, "structure": {"cell": {"a": 16.069, "b": 4.22, "c": 7.514, "beta": 108.08}, "sites": [["Sr", "4i", 0.1218, 0, 0.5473], ["Ca", "2a", 0, 0, 0], ["In", "4i", 0.3331, 0, 0.0019], ["As", "4i", 0.2174, 0, 0.2253], ["As", "4i", 0.4797, 0, 0.2697]], "relaxed_in": "r²SCAN+rVV10", "starting_structure": "a calculated one from the Alexandria database"}, "ground_state": {"method": "r²SCAN+rVV10", "program": "dft", "energy_above_hull_meV_per_atom": 60, "magnetic_order": "none"}, "notes_on_the_results": {"notes": ["The remaining notes are on the crystal's structure and ground state.", "In r²SCAN+rVV10, a gap as narrow as this crystal's is often half the real one, or less."]}, "run_times": {"this_property": ["r²SCAN+rVV10 single point with band energies, 5 runs (9 atoms, 96 k-points): from 9 s (bands at 69 k-points) to 32 s (bands at 320 k-points) on 16 vCPUs (AMD EPYC), summing to 98 s.", "BoltzTraP2, band interpolation and Boltzmann transport (9 atoms, 3 bands, 570 irreducible k-points): 6 s on 4 vCPUs (Intel Xeon).", "Together these used 27 vCPU-minutes."]}}